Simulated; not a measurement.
{"material": "amorphous Si₀.₇Y₀.₃O₁.₈₅ on InGaAs₂", "family": "amorphous insulators on silicon, germanium and other cubic channels", "design": {"channel": "InGaAs2", "host": "Si", "guest": "Y", "share": 0.3, "nitrogen": 0}, "what": "one cell of amorphous Si₀.₇Y₀.₃O₁.₈₅", "formula": "Y12O74Si28", "method": "Quenched from the melt with the learned potential PET-MAD, which also gave the vibrations, and relaxed with its cell in r²SCAN (our DFT code). The gap with vibrations is from one snapshot, so its difference from the gap at rest is noisy. A gap is at Γ. It passes over one filled level for every 20 anions, and up to as many empty ones that are spread over fewer than ten atoms. The optical permittivity is from r²SCAN in VASP.", "check_against_measurements": {"summary": "This method failed its check, against internal photoemission from one group on 12 channels and photoemission from seven groups on silicon. Between channels, a change in the insulator's conduction edge over the channel's valence edge was 0.68 eV off (root mean square), where 0.5 was allowed and predicting no change gives 0.70. A change of insulator was 0.69 eV off for electrons, against 0.64, and 0.87 for holes, against 0.92. Without silica, both were about twice as far off as predicting no change. Against internal photoemission, the conduction edges of insulators other than silica lay 0.5 eV too low on silicon, on average, and 0.5 eV too high on germanium. Barriers for holes were 0.7 eV too high on average, and Al₂O₃'s and HfO₂'s on silicon 0.9 to 2.3 eV too high. Nine of the alloy channels weren't compared, SiGe among them. The channel's gap, which the barrier for electrons subtracts, is unchecked, as are the density, the permittivity and the bonds.", "properties": {}}, "caveats": ["By our own rule, a cell is partly crystallised if its cations' strongest Bragg peak is over half a perfect crystal's. Glassy ones have 0.15 to 0.4 of it, and some lie between.", "The hybrid's gaps of these glasses can miss those of real films by about 2 eV either way. Silica's is 9.9 eV against a measured 8.9 (Afanas'ev and Stesmans, 2000)."], "quench_ps": 13.8, "partly_crystallised": false, "density_g_cm3": 3.176, "optical_permittivity_zz": 2.61, "gap_ev": {"r2scan": 5.134, "hse06": 6.239, "dielectric_dependent_pbe0": 8.321, "dielectric_dependent_pbe0_with_vibrations": 7.911}, "cations": {"Si": {"anions_around": 4.0, "median_bond_angstrom": 1.624}, "Y": {"anions_around": 6.5, "median_bond_angstrom": 2.333}}, "largest_force_left_ev_angstrom": 0.063, "structure_from_learned_potential": {"lattice_angstrom": [[11.66, 0.0, 0.0], [0.0, 11.66, 0.0], [0.0, 0.0, 11.66]], "sites_fractional": [["O", 0.2769, 0.4584, 0.5589], ["O", 0.4394, 0.1153, 0.4012], ["O", 0.8651, 0.7168, 0.5926], ["O", 0.8749, 0.2712, 0.9983], ["Si", 0.5941, 0.5296, 0.6837], ["Si", 0.6422, 0.7857, 0.4459], ["Si", 0.9902, 0.1469, 0.7046], ["Si", 0.0975, 0.2412, 0.4656], ["O", 0.1921, 0.4176, 0.0401], ["O", 0.8891, 0.5841, 0.3717], ["O", 0.56, 0.8324, 0.7864], ["Si", 0.6214, 0.1377, 0.9649], ["O", 0.3074, 0.831, 0.4392], ["O", 0.667, 0.257, 0.9106], ["O", 0.2076, 0.9586, 0.5997], ["Y", 0.9058, 0.4988, 0.539], ["Si", 0.7847, 0.2128, 0.5932], ["O", 0.0025, 0.0084, 0.6814], ["O", 0.7731, 0.649, 0.1803], ["Si", 0.0672, 0.4782, 0.0727], ["O", 0.0294, 0.1554, 0.1144], ["Si", 0.8549, 0.9074, 0.1282], ["O", 0.6391, 0.0304, 0.8889], ["Si", 0.5407, 0.2839, 0.68], ["O", 0.3825, 0.9173, 0.2306], ["O", 0.6, 0.3983, 0.7268], ["Si", 0.2937, 0.4611, 0.9535], ["O", 0.1986, 0.5562, 0.3555], ["O", 0.9996, 0.3828, 0.1482], ["O", 0.9269, 0.5801, 0.7474], ["O", 0.3772, 0.724, 0.8512], ["O", 0.1832, 0.8144, 0.2398], ["O", 0.7349, 0.888, 0.4404], ["Si", 0.1981, 0.9166, 0.4669], ["O", 0.4189, 0.4432, 0.3844], ["O", 0.551, 0.6038, 0.79], ["O", 0.0326, 0.4056, 0.7471], ["O", 0.8118, 0.4188, 0.851], ["O", 0.6717, 0.1245, 0.0948], ["Si", 0.612, 0.8764, 0.666], ["Y", 0.3614, 0.5316, 0.2372], ["Y", 0.733, 0.8744, 0.9103], ["O", 0.5487, 0.325, 0.1932], ["Y", 0.6033, 0.7229, 0.1585], ["O", 0.4181, 0.7021, 0.273], ["O", 0.0328, 0.1645, 0.3761], ["O", 0.0786, 0.7983, 0.6904], ["O", 0.7272, 0.5624, 0.6514], ["Y", 0.0566, 0.0177, 0.2588], ["O", 0.5344, 0.9722, 0.6104], ["Y", 0.1885, 0.306, 0.7412], ["Si", 0.1236, 0.9261, 0.7086], ["Y", 0.6128, 0.0557, 0.4724], ["O", 0.3336, 0.5813, 0.017], ["O", 0.835, 0.2419, 0.2132], ["O", 0.067, 0.2122, 0.603], ["O", 0.7239, 0.8639, 0.1118], ["Si", 0.4146, 0.4383, 0.5193], ["Si", 0.3061, 0.1436, 0.375], ["O", 0.9527, 0.8456, 0.2058], ["Y", 0.1219, 0.6287, 0.7416], ["Si", 0.4021, 0.8236, 0.3368], ["O", 0.4804, 0.1609, 0.996], ["Si", 0.7544, 0.1295, 0.2099], ["O", 0.6093, 0.7614, 0.579], ["O", 0.6717, 0.6707, 0.3737], ["O", 0.9996, 0.4983, 0.9509], ["Y", 0.1317, 0.0829, 0.962], ["O", 0.1977, 0.9948, 0.1148], ["O", 0.3122, 0.8054, 0.0489], ["O", 0.2505, 0.4684, 0.8219], ["Si", 0.7686, 0.5885, 0.3017], ["Si", 0.6281, 0.4349, 0.1753], ["O", 0.71, 0.4209, 0.0605], ["O", 0.8471, 0.0254, 0.2121], ["Si", 0.2658, 0.8817, 0.1546], ["O", 0.4016, 0.3716, 0.9609], ["O", 0.4477, 0.3158, 0.5805], ["O", 0.238, 0.227, 0.4669], ["O", 0.8951, 0.9388, 0.9995], ["Si", 0.5161, 0.7208, 0.8546], ["Si", 0.9403, 0.4642, 0.8317], ["Y", 0.0465, 0.6982, 0.2834], ["Si", 0.8133, 0.6631, 0.7082], ["Si", 0.1676, 0.4961, 0.4746], ["Si", 0.94, 0.2605, 0.1221], ["O", 0.0659, 0.8819, 0.4345], ["O", 0.6414, 0.2055, 0.6214], ["O", 0.8216, 0.336, 0.5462], ["O", 0.7448, 0.9117, 0.6919], ["Si", 0.763, 0.3446, 0.959], ["O", 0.7996, 0.0987, 0.5164], ["O", 0.7105, 0.4619, 0.2876], ["Si", 0.4042, 0.2415, 0.9088], ["O", 0.5738, 0.7391, 0.9776], ["O", 0.463, 0.2294, 0.7821], ["O", 0.8594, 0.1871, 0.7105], ["O", 0.5012, 0.532, 0.5791], ["O", 0.0789, 0.3824, 0.4603], ["Si", 0.2889, 0.7055, 0.9571], ["O", 0.3065, 0.1927, 0.2469], ["O", 0.0845, 0.5926, 0.1424], ["O", 0.6551, 0.1229, 0.303], ["O", 0.7732, 0.7185, 0.8224], ["Y", 0.8801, 0.9038, 0.5603], ["O", 0.1648, 0.6882, 0.9073], ["O", 0.2717, 0.2053, 0.8921], ["Y", 0.487, 0.1612, 0.2094], ["O", 0.5333, 0.8527, 0.3809], ["O", 0.0862, 0.575, 0.5547], ["O", 0.0601, 0.1841, 0.8163], ["O", 0.2237, 0.0259, 0.3797], ["O", 0.1701, 0.9627, 0.8301], ["O", 0.5406, 0.5425, 0.1602]]}, "structure_after_r2scan": {"lattice_angstrom": [[11.276, 0.139, -0.07], [0.139, 12.367, -0.058], [-0.07, -0.058, 11.389]], "sites_fractional": [["O", 0.2789, 0.4526, 0.5535], ["O", 0.4421, 0.1167, 0.3885], ["O", 0.894, 0.7251, 0.6361], ["O", 0.8789, 0.2751, 0.0048], ["Si", 0.5965, 0.5313, 0.6733], ["Si", 0.6511, 0.7907, 0.4422], ["Si", 0.9991, 0.1596, 0.7126], ["Si", 0.0986, 0.2424, 0.4631], ["O", 0.2234, 0.4175, 0.0649], ["O", 0.888, 0.5723, 0.3991], ["O", 0.5439, 0.8261, 0.7824], ["Si", 0.6295, 0.1428, 0.955], ["O", 0.3106, 0.8392, 0.44], ["O", 0.6753, 0.2556, 0.9015], ["O", 0.2276, 0.9775, 0.6018], ["Y", 0.9019, 0.4601, 0.5524], ["Si", 0.7835, 0.2001, 0.5915], ["O", 0.0144, 0.0302, 0.6857], ["O", 0.807, 0.6431, 0.1949], ["Si", 0.0828, 0.4544, 0.0832], ["O", 0.0365, 0.1496, 0.1137], ["Si", 0.8459, 0.8991, 0.1336], ["O", 0.6419, 0.034, 0.8876], ["Si", 0.5438, 0.2984, 0.66], ["O", 0.3665, 0.8997, 0.222], ["O", 0.6105, 0.4045, 0.7078], ["Si", 0.3062, 0.4654, 0.9596], ["O", 0.1732, 0.5627, 0.3662], ["O", 0.0208, 0.363, 0.1613], ["O", 0.9252, 0.5786, 0.7796], ["O", 0.3638, 0.7113, 0.8325], ["O", 0.1905, 0.7604, 0.2241], ["O", 0.7531, 0.8788, 0.4462], ["Si", 0.2058, 0.9299, 0.4699], ["O", 0.4024, 0.4677, 0.3628], ["O", 0.5502, 0.6028, 0.7813], ["O", 0.0001, 0.3927, 0.7314], ["O", 0.8049, 0.4259, 0.8654], ["O", 0.6764, 0.1353, 0.0911], ["Si", 0.607, 0.8715, 0.6662], ["Y", 0.3232, 0.5714, 0.233], ["Y", 0.715, 0.8705, 0.9132], ["O", 0.5444, 0.3328, 0.2113], ["Y", 0.6066, 0.7064, 0.1564], ["O", 0.4334, 0.7071, 0.2801], ["O", 0.0262, 0.1665, 0.379], ["O", 0.0827, 0.8408, 0.6846], ["O", 0.7358, 0.5669, 0.6464], ["Y", 0.0433, 0.0176, 0.2676], ["O", 0.5323, 0.9659, 0.6073], ["Y", 0.1833, 0.3218, 0.7495], ["Si", 0.1403, 0.9555, 0.7126], ["Y", 0.6109, 0.0456, 0.4684], ["O", 0.3248, 0.589, 0.0119], ["O", 0.8455, 0.2313, 0.221], ["O", 0.0774, 0.2181, 0.6063], ["O", 0.7116, 0.8541, 0.1274], ["Si", 0.416, 0.4476, 0.4983], ["Si", 0.3037, 0.1371, 0.3567], ["O", 0.9482, 0.8459, 0.217], ["Y", 0.0834, 0.6746, 0.7187], ["Si", 0.4063, 0.8258, 0.334], ["O", 0.4871, 0.1771, 0.9835], ["Si", 0.7603, 0.1293, 0.2096], ["O", 0.6129, 0.7643, 0.5755], ["O", 0.6742, 0.679, 0.3689], ["O", 0.0213, 0.4571, 0.9536], ["Y", 0.1672, 0.0972, 0.9792], ["O", 0.1672, 0.9624, 0.1215], ["O", 0.299, 0.8014, 0.0283], ["O", 0.2468, 0.464, 0.8317], ["Si", 0.7727, 0.5862, 0.3152], ["Si", 0.6148, 0.4388, 0.183], ["O", 0.7012, 0.4108, 0.0697], ["O", 0.8442, 0.0211, 0.2053], ["Si", 0.2479, 0.8552, 0.1481], ["O", 0.4258, 0.3871, 0.9567], ["O", 0.4659, 0.3299, 0.5449], ["O", 0.2413, 0.2267, 0.4451], ["O", 0.8795, 0.917, 0.9993], ["Si", 0.5075, 0.7145, 0.8456], ["Si", 0.9391, 0.4578, 0.8386], ["Y", 0.0173, 0.6827, 0.2659], ["Si", 0.8143, 0.6584, 0.7251], ["Si", 0.1584, 0.4908, 0.4803], ["Si", 0.9502, 0.254, 0.1275], ["O", 0.0684, 0.9027, 0.4405], ["O", 0.6376, 0.2032, 0.6201], ["O", 0.8177, 0.3107, 0.5304], ["O", 0.7414, 0.9028, 0.7052], ["Si", 0.7612, 0.3435, 0.9647], ["O", 0.7988, 0.0838, 0.5272], ["O", 0.7027, 0.4745, 0.2945], ["Si", 0.4152, 0.2654, 0.9012], ["O", 0.5585, 0.7336, 0.9761], ["O", 0.454, 0.26, 0.7629], ["O", 0.8611, 0.1916, 0.714], ["O", 0.5036, 0.5359, 0.5634], ["O", 0.0768, 0.3775, 0.4606], ["Si", 0.2738, 0.7007, 0.9415], ["O", 0.301, 0.1676, 0.2195], ["O", 0.0854, 0.5693, 0.144], ["O", 0.6596, 0.1244, 0.3046], ["O", 0.754, 0.7131, 0.8329], ["Y", 0.8927, 0.9056, 0.5831], ["O", 0.1432, 0.6872, 0.8943], ["O", 0.2787, 0.2314, 0.8998], ["Y", 0.4944, 0.177, 0.2028], ["O", 0.541, 0.8621, 0.3764], ["O", 0.0766, 0.5536, 0.5753], ["O", 0.0699, 0.1921, 0.8293], ["O", 0.2264, 0.0268, 0.3742], ["O", 0.1915, 0.9845, 0.8379], ["O", 0.5303, 0.5426, 0.1541]]}, "run_times": ["r²SCAN and HSE06 on the channel's crystal in our DFT code (8 atoms): 279 s on 16 vCPUs (AMD EPYC).", "melt, quench and vibrations of the glass with PET-MAD, 6 runs (114 atoms): 1,018 to 1,078 s each on 4 vCPUs (Intel Xeon).", "r²SCAN relaxation of the glass in our DFT code, 6 runs (114 atoms): 362 to 572 s each on 16 vCPUs (AMD EPYC, Intel Xeon).", "levels of the glass in our DFT code, once with HSE06 and twice with dielectric-dependent PBE0, 6 runs (114 atoms): 192 to 746 s each on 16 vCPUs (AMD EPYC, Intel Xeon).", "melt and quench of the insulator on the channel with PET-MAD, 10 runs (251 atoms): 561 to 1,678 s each on 16 vCPUs (AMD EPYC, Intel Xeon).", "r²SCAN relaxation of the stack in our DFT code, 10 runs (251 atoms): 242 to 694 s each on 16 vCPUs (AMD EPYC, Intel Xeon)."]}